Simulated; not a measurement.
{"formula": "LaSb3S6", "space_group": "P2_1/m", "property": "Bader charges", "method": {"name": "r²SCAN+rVV10, with Bader's analysis of the density", "program": "our DFT code", "known_error": "In our tests on over 100 crystals, our DFT code's and VASP's mean charges of an element differed by 0.01 e in the median, and by about 0.3 e at most, in perchlorates, where our DFT code's match a calculation with all the electrons."}, "notes": ["Sites are numbered by element in the order of the structure's list, and are given only where an element's atoms differ by 0.05 e or more.", "A Bader charge is not an oxidation state: in a salt it's usually smaller, and in an alloy it also counts how the atoms share the space.", "Our own script averages the atoms' charges, and gives any maximum of the density on a bond between two like atoms of a non-metal or metalloid to those atoms.", "The values leave out spin–orbit coupling.", "The remaining notes are on the crystal's structure and ground state.", "Without spin–orbit coupling, a narrow gap in r²SCAN+rVV10 of a compound of Sb, Te, Hg or Tl can be too wide as well as too narrow."], "structure": {"cell": {"a": 11.449, "b": 3.902, "c": 11.624, "beta": 100.1}, "sites": [["La", "2e", 0.1858, 0.25, 0.0255], ["Sb", "2e", 0.336, 0.25, 0.4172], ["Sb", "2e", 0.5838, 0.25, 0.1634], ["Sb", "2e", 0.9718, 0.25, 0.6979], ["S", "2e", 0.122, 0.25, 0.4484], ["S", "2e", 0.272, 0.25, 0.7894], ["S", "2e", 0.62, 0.25, 0.4417], ["S", "2e", 0.6176, 0.25, 0.96], ["S", "2e", 0.7873, 0.25, 0.7774], ["S", "2e", 0.9604, 0.25, 0.121]], "relaxed_in": "r²SCAN+rVV10", "starting_structure": "a calculated one from the Open Quantum Materials Database"}, "values": {"mean_charges_e": {"La": 1.9, "Sb": 1.28, "S": -0.96}, "charges_of_unlike_sites_e": {"S1": -0.82, "S2": -0.88, "S3": -0.85, "S4": -1.02, "S5": -1.02, "S6": -1.14}, "mean_basin_volumes_Å3": {"La": 20.0, "Sb": 23.4, "S": 27.4}}, "ground_state": {"method": "r²SCAN+rVV10", "program": "our DFT code", "energy_above_hull_meV_per_atom": 4, "magnetic_order": "none"}, "run_times": {"this_property": ["Our DFT code, r²SCAN+rVV10 single point with Bader charges (20 atoms, 90 k-points): 21 s on 16 vCPUs (AMD EPYC)."]}}